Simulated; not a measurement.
{"formula": "Pd5Pt", "space_group": "Cmmm", "property": "band gap", "method": {"name": "HSE06, without phonons or spin–orbit coupling", "program": "dft", "known_error": "In our tests HSE06 closed several narrow gaps, of up to 0.3 eV, and an optical one of 0.75 eV. A zero can also be false where the real crystal has a lower symmetry."}, "notes": ["The remaining notes are on the crystal's structure and ground state.", "The magnetic orders were compared without spin–orbit coupling, which is strong on Pt, and can change which is lowest."], "caution": "The crystal's structure or ground state is in some doubt; see the notes after the results.", "structure": {"cell": {"a": 3.908, "b": 11.779, "c": 3.912}, "sites": [["Pd", "2a", 0, 0, 0], ["Pd", "4i", 0, 0.3339, 0], ["Pd", "4j", 0, 0.1669, 0.5], ["Pt", "2c", 0.5, 0, 0.5]], "relaxed_in": "r²SCAN", "starting_structure": "a calculated one from the Alexandria database"}, "values": {"band_gap_eV": 0.0}, "ground_state": {"method": "r²SCAN", "program": "dft", "energy_above_hull_meV_per_atom": 4, "band_gap_eV": 0.0, "band_gap_with_spin_orbit_eV": 0.0, "magnetic_order": "ferromagnetic"}, "notes_on_the_results": {"notes": ["Neither spin has a gap at the Fermi level in HSE06.", "The remaining notes are on the crystal's structure and ground state.", "DFT often gives a metal weak moments that the real one lacks, so this one's may not be real."]}, "run_times": {"this_property": ["HSE06 single point with band energies (6 atoms, 300 k-points, bands at 10 k-points, spin-polarised): 66 s on 16 vCPUs (AMD EPYC).", "HSE06 single point (6 atoms, 300 k-points, spin-polarised): 44 s on 16 vCPUs (AMD EPYC).", "Together these used 29 vCPU-minutes."]}}